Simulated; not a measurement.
{"formula": "Sr3Fe2HfO9", "space_group": "P-3m1", "property": "magnetic ground state among collinear orders", "method": {"name": "r²SCAN+U (U = 2.5 eV on Fe)", "program": "dft", "known_error": "On oxides and halides with a U in our tests, it told rightly whether a magnet has a net moment or is an antiferromagnet in 158 of 184, missed measured ordered moments by 0.3 μB on average, and gave an order to 10 of 11 that really have none. Its competing phases and elements may have used one too. Put on one zero, their energies agreed within 0.13 meV per atom in nine of ten, but about one magnetic run in fifty ended in another state."}, "notes": ["The moments are spins alone, and a site's is that within a sphere whose radius is about 0.4 of its atom's shortest bond.", "A label such as O2 counts that element's sites, in the structure's order.", "The values with spin–orbit coupling rest on a further run, with no atom moved and the spins started along c. All the others leave it out.", "The polarisation is averaged over about 0.1 eV."], "caution": "Some of these results are doubtful; see the notes after them.", "structure": {"cell": {"a": 5.564, "c": 6.826}, "sites": [["Sr", "1a", 0, 0, 0], ["Sr", "2d", "1/3", "2/3", 0.3216], ["Fe", "2d", "1/3", "2/3", 0.8372], ["Hf", "1b", 0, 0, 0.5], ["O", "3e", 0.5, 0, 0], ["O", "6i", 0.1714, 0.8286, 0.6755]], "relaxed_in": "r²SCAN+U (U = 2.5 eV on Fe)", "starting_structure": "a calculated one from the Alexandria database"}, "values": {"magnetic_order": "ferromagnetic", "kind_of_order_is_decided_in_this_method": true, "net_moment_μB_per_formula_unit": 8.0, "magnetisation_T": 0.51, "site_moments_μB": {"Fe": 3.49, "O2": 0.06}, "spin_polarisation_at_fermi_level_percent": 100, "whole_band_gap_of_the_insulating_spin_eV": 1.71, "with_spin_orbit": {"sizes_of_spin_moments_μB": {"Fe": 3.49}, "net_spin_moment_μB_per_formula_unit": 8.0}, "without_it_on_the_same_k_points": {"sizes_of_spin_moments_μB": {"Fe": 3.49}, "net_spin_moment_μB_per_formula_unit": 8.0}, "list_of_orders": [{"order": "parallel spins", "energy_meV_per_magnetic_atom": 0}, {"order": "spins opposed in none of the Fe–Fe pairs at 3.91 Å and all at 5.61 Å", "energy_meV_per_magnetic_atom": 18.8}, {"order": "spins opposed in 1/6 of the Fe–Fe pairs at 3.91 Å and 1/3 at 5.61 Å", "energy_meV_per_magnetic_atom": 63}, {"order": "spins opposed in 1/3 of the Fe–Fe pairs at 3.91 Å and 2/3 at 5.61 Å", "energy_meV_per_magnetic_atom": 77}, {"order": "spins opposed in all of the Fe–Fe pairs at 3.91 Å and none at 5.61 Å", "energy_meV_per_magnetic_atom": 337}]}, "ground_state": {"method": "r²SCAN+U", "program": "dft", "energy_above_hull_meV_per_atom": 29}, "notes_on_the_results": {"notes": ["By their coarse meshes of k-points, the list's energies can be several meV off.", "The pairs that O bridges at over 140° are Fe–O–Fe at 3.91 Å (180°).", "This is the lowest state found from ten collinear starts. The list's distances and energies, per Fe, are from rougher runs with fewer k-points, on the structure relaxed from parallel spins. With the two compared states relaxed and with the full k-points, the best other state lies 19.8 meV per Fe higher. The list leaves out further states, from +109 up.", "The Fe ions lie on a symmetry axis and, by a rough count from the net moment, may have their d level partly filled, and no run started from a Jahn–Teller distortion that alternates from ion to ion. So r²SCAN+U could have missed a gap that needs such a distortion, or an order of the orbitals or charges.", "The electrons with a U may settle in several states, and this is the lowest that a search found in this cell.", "It is a half-metal, with its gap in the minority spin.", "The crystal comes out as a metal with its U, which suits insulators: a U favours moments, and an order of charges or orbitals that would open a gap can be missed."]}}